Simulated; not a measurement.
{"formula": "Sr2CuIrO6", "space_group": "I4/m", "property": "refractive index and optical absorption", "method": {"name": "r²SCAN by independent particles, moved to HSE06's gap, without excitons, local fields, phonons or spin–orbit coupling", "program": "dft", "known_error": "We have no test on magnets, and in our tests on 54 other crystals with direct gaps over 1.2 eV, it missed the refractive index measured below the gap by 3% on average."}, "notes": ["Spin–orbit coupling, which is left out, may change the gap and this spectrum.", "The onsets share the error of HSE06's gap. In our tests on 44 magnetic insulators of 3d metals, HSE06 missed the measured gap, mostly an edge of absorption, by 0.7 eV on average, and was usually too wide.", "The remaining notes are on the crystal's structure and ground state.", "The magnetic orders were compared without spin–orbit coupling, which is strong on Ir, and can change which is lowest.", "r²SCAN can choose the wrong magnetic order, or give one to a crystal that really has none."], "caution": "Some of these results are doubtful; see the notes after them.", "structure": {"cell": {"a": 5.352, "c": 8.562}, "sites": [["Sr", "4d", 0, 0.5, 0.25], ["Cu", "2a", 0, 0, 0], ["Ir", "2b", 0, 0, 0.5], ["O", "4e", 0, 0, 0.2735], ["O", "8h", 0.196, 0.3059, 0]], "relaxed_in": "r²SCAN", "starting_structure": "a calculated one, made by putting other elements into a structure from the Materials Project or the Crystallography Open Database and relaxing it with the learned potential PET-OMat"}, "values": {"refractive_index_at_long_wavelengths": 2.8, "electronic_permittivity": 7.87, "refractive_index_at_589_nm": 4.51, "refractive_index_at_589_nm_by_polarisation": {"across c": 5.02, "along c": 3.25}, "birefringence_at_long_wavelengths": 0.468, "birefringence_at_589_nm": 2.212, "abbe_number": null, "onset_of_direct_absorption_at_1_per_μm_eV": 1.89, "onset_above_band_gap_eV": 0.13, "onset_of_direct_absorption_at_10_per_μm_eV": 2.06, "direct_absorption_at_589_nm_per_μm": 19, "efficiency_of_an_ideal_solar_cell_0.5_μm_thick_by_direct_absorption_percent": 24.4}, "ground_state": {"method": "r²SCAN", "program": "dft", "energy_above_hull_meV_per_atom": 0, "magnetic_order": "antiferromagnetic"}, "notes_on_the_results": {"notes": ["Every transition is moved up by 1.13 eV, which makes the least direct gap 1.78 eV, as in HSE06. That is also its band gap, to within 0.02 eV.", "The transition across r²SCAN's least direct gap is weak: its Kane energy 2|p|²/m is 0.02 eV, as a mean over polarisations (0.02 across c and 0.01 along c). No transition at that point up to 3.0 eV higher has a mean Kane energy of 1 eV.", "Some polarisation reaches 1 per μm at 1.82 eV, and at 1.93 eV all of them do, a spread of 0.11 eV. By axis, it is first reached at 1.89 eV across c and 1.90 eV along c.", "Up to 9 eV, the mean ε₂, smoothed, has peaks of 11 at 2.3 eV, 8.4 at 3.2 eV and 5.2 at 5.9 eV.", "Light of 589 nm lies above the direct gap, so the index there is the real part of a complex one, which we haven't tested and which can change fast with the wavelength. The mean index doesn't rise from 656 nm to 486, where it is 3.64 and 2.58, so it has no Abbe number.", "Sunlight (AM1.5G) offers 20.6 mA/cm² above the band gap of 1.77 eV, of which a film 500 nm thick on a mirror, with no reflection at its front, absorbs 18.1. With only the radiative loss of a perfect absorber with that gap, a film's efficiency would be 24.4%. That is as uncertain as the absorption near the edge.", "The shift exceeds the gap that it corrects, so the strength of the absorption near the edge is uncertain. Where that absorption is strong, the index is uncertain too, even at long wavelengths. In a magnet one shift for all transitions is crude, and those within an ion's own shell, which colour many such crystals, are missing. Its magnetic order, with its orbitals, has less symmetry than the given structure, and so adds to any difference between polarisations. Domains, or warmth, would average that part out. If p, d or f levels of Ir form a band edge, spin–orbit coupling mixes them, which can brighten a weak or forbidden transition, though not one that parity forbids, and can shrink the spread between polarisations.", "The order of its spins splits polarisations that the given structure makes alike, so the spread of the onsets is unsure, and the birefringence may owe something to that order.", "HSE06 can hold up moments and open a false gap in a compound of a 4d or 5d metal that is really a metal, as many ruthenates and molybdates are.", "The remaining notes are on the crystal's structure and ground state.", "In its magnetic order, a distortion shifts atoms by up to 0.04 Å, which is averaged out in the structure that is given.", "Without a U, the gap in r²SCAN of a compound with moments on an open d shell can be several times too narrow."]}, "run_times": {"this_property": ["HSE06 single point with band energies (20 atoms, 32 k-points, bands at 7 k-points, spin-polarised): 2.0 min on 16 vCPUs (AMD EPYC).", "r²SCAN single point with independent-particle optics, 2 runs (20 atoms, 256 k-points, spin-polarised): 3.4 min (1 k-point for the optics, 56 empty bands) and 37 min (86 empty bands) on 16 vCPUs (AMD EPYC).", "Together these used 11 vCPU-hours."]}}